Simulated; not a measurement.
{"formula": "WSeS", "space_group": "P-6m2", "property": "pair of antisites", "of": {"defect": "S and Se on each other's sites", "charge": 0}, "method": {"name": "r²SCAN+rVV10 supercell, relaxed in a fixed cell", "program": "our DFT code", "known_error": "It wasn't checked against measurement; in seven tests a larger cell changed it by up to 0.34 eV, and may change it by more where the two atoms aren't neighbours or leave their sites."}, "notes": ["Two nearby atoms of unlike elements, from among S and Se, were exchanged in a supercell of 72 atoms that repeats every 11.2 Å, and all atoms were relaxed in the fixed cell.", "Only the neutral defect was calculated, though in a crystal with a gap a charged one may cost less.", "The values leave out spin–orbit coupling.", "The remaining notes are on the crystal's structure and ground state.", "With spin–orbit coupling a gap in r²SCAN+rVV10 is usually too narrow, so it needn't be nearer the real one than the gap without."], "caution": "Some of these results are doubtful; see the notes after them.", "values": {"energy_to_exchange_two_nearby_atoms_eV": -0.13}, "structure": {"cell": {"a": 3.232, "c": 12.826}, "sites": [["W", "1a", 0, 0, 0], ["W", "1d", "1/3", "2/3", 0.5], ["Se", "2g", 0, 0, 0.3682], ["S", "2h", "1/3", "2/3", 0.1203]], "relaxed_in": "r²SCAN+rVV10", "starting_structure": "a calculated one from the Alexandria database"}, "ground_state": {"method": "r²SCAN+rVV10", "program": "our DFT code", "energy_above_hull_meV_per_atom": 13, "magnetic_order": "none"}, "repeats": [{"of": "a swap", "report": ["Swap, by VASP in r²SCAN+rVV10, with the atoms where our DFT code left them: −0.14 eV.", "It ran on the relaxation's k-points, where it gave −0.14 eV, and takes the first calculation's correction for finer ones. Its own bands weren't checked for crowding by electrons or holes.", "The repeat keeps the first calculation's atoms and supercell, so it doesn't show whether a lower form was missed, or test the supercell's size."]}], "notes_on_the_results": {"notes": ["The pair is S–Se (3.69 Å), whose exchange takes −0.13 eV. Since that is below zero, the crystal is lower with some atoms exchanged than in this order.", "The mean distance to the atoms that were nearest to each site goes from 2.42 to 2.54 Å with Se on S's site (3 W) and from 2.52 to 2.39 Å with S on Se's site (3 W).", "The crystal's gap in r²SCAN+rVV10 is 0.84 eV, and the swap leaves no level deep in it, and no free electrons or holes.", "A learned potential (PET-OMat) gave DFT its first guess, and found no other low minimum by pushing the atoms around this pair, leaving aside any in which it goes back. The relaxation kept any symmetry that the pair has, which may be all that stops its atoms from going back.", "The remaining notes are on the crystal's structure and ground state.", "The crystal's relaxation began in space group P3m1 with 6 atoms in the primitive cell, and ended within 0.03 Å of the higher symmetry of space group P-6m2.", "At its size, the gap in r²SCAN+rVV10 is typically 20 to 40% too narrow, by our tests, and can be under half the real one."]}, "run_times": {"this_property": ["The learned potential PET-OMat, relaxations of a supercell with an antisite pair (72 atoms, 1 defect position): 38 s on 16 vCPUs (AMD EPYC).", "Our DFT code, r²SCAN+rVV10 relaxation in a fixed cell, 2 runs (72 atoms, 2×2×2 k-mesh): 49 s (5 steps) and 51 s (4 steps) on 16 vCPUs (AMD EPYC).", "Our DFT code, r²SCAN+rVV10 single point, 3 runs (72 atoms): from 69 s (2×2×2 k-mesh, spin-polarised) to 2.0 min (48 k-points) on 16 vCPUs (AMD EPYC), summing to 4.3 min.", "Our DFT code, r²SCAN+rVV10 single point, 2 runs (6 atoms): 9 s (96 k-points) and 12 s (576 k-points) on 4 vCPUs (AMD EPYC).", "Together these used 1.8 vCPU-hours.", "Its runs, timed or not, include those on the perfect crystal."]}}